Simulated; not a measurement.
{"property": "adsorption energy", "adsorbate": "NH3", "adsorbate_name": "ammonia", "adsorbate_formula": "H3N", "surface": "bare anatase TiO₂(001)", "series": ["Adsorption of the hydrides of C, N, O and F on bare anatase TiO₂(001), changing the element", "Adsorption of NHx on bare anatase TiO₂(001), changing the number of H", "Adsorption of NH3 on bare TiO₂ and SrTiO₃, changing the form and face", "Adsorption of NH3 on anatase TiO₂(001), changing how the surface is ended"], "definition": "The energy of the slab with one adsorbate, less those of the relaxed clean slab and the free adsorbate, so that a negative one means binding. It has no zero-point, thermal or spin–orbit term.", "method": "Plane-wave PAW DFT, with a dipole correction and Gaussian smearing of 0.01 eV, extrapolated to none. r²SCAN+rVV10 relaxed the slabs at a cutoff of 570 eV with a shifted 2×2 mesh. rev-vdW-DF2, RPBE-D3, HSE06-D3 and ωB97M-V are self-consistent single points on those structures, at 510 eV (570 for ωB97M-V). D3 is the dftd3 library's, with zero damping for RPBE and Becke–Johnson damping for HSE06. The free adsorbate is in a box, at Γ. The DFT code's cutoffs are the middle of a smooth edge, and its single points have its search for lower electronic states. The slab's runs have no spin, and that with the adsorbate was tested for a magnetic state.", "slab": "The slab was cut from the bulk crystal, with 4 trilayers, of which the lowest 2 are held. Its back is bare and relaxed. Its cell has 72 O and 36 Ti, and one adsorbate on one side, which is 0.78 per nm².", "search": "The learned potential PET-MAD with D3 proposed poses from 80 starts and 48 further moves. DFT took a few steps in 7 trials, and went on to relax 3. The search was for the whole molecule, and didn't look for its reactions, whose products may lie much lower. Starts were put in contact, so a barrier may lie between the gas and a structure here.", "known_errors": "Against 25 measured energies of small molecules on bare MgO, TiO₂ and ZnO, r²SCAN+rVV10 passed our check. It missed them by 0.12 eV on average (20% of their mean), always binding too strongly, and changes between like cases by 0.08 eV (23%). The other methods' errors in the energies were 9% in rev-vdW-DF2, 17% in RPBE-D3, 24% in HSE06-D3 and 19% in ωB97M-V. In 76 adsorptions of molecules on silicon and, less often, its oxide and nitride, mostly weak ones, the mean differences from our values corrected to CCSD(T) were 8% (0.05 eV) for r²SCAN+rVV10, 10% for rev-vdW-DF2, 12% for ωB97M-V, 15% for RPBE-D3 and 17% for HSE06-D3. In 70 random cases, two searches that were at least as thorough as this one differed by over 0.05 eV in five (by up to 1.2 eV, or about 50%), and in a sixth only one of them found a minimum with the molecule whole. So a lower structure is missed in a few per cent or more. In 25 cases, 1.3 to 2 times the area moved the energy by 0.02 eV on average (1%), and 0.19 at most. In 27 cases on nine crystalline faces, a slab half as thick again moved it by 0.01 eV on average (1%) and 0.08 at most, but on rutile TiO₂(110) the thickness moved it by up to 0.3 eV (12%).", "notes": ["This slab is the plain cut, which leaves out any reconstruction of the real clean face. An adsorbate can open its strained Ti–O–Ti bridges.", "The energies here count from a higher, metastable form."], "adsorption_energy_eV": {"r²SCAN+rVV10": -1.75, "rev-vdW-DF2": -1.61, "RPBE-D3": -1.59, "HSE06-D3": -1.92, "ωB97M-V": -1.75}, "agreement": "The 5 functionals agree on the sign. They span 0.33 eV, or 19% of r²SCAN+rVV10's value.", "in_r²SCAN+rVV10": {"geometry": {"about": "A bond here is a distance within 0.4 Å of the sum of two covalent radii, or 0.3 Å with H.", "binding": "Its N is bonded to 1 Ti of the surface. It donates 1 hydrogen bond. Within the slab 1 Ti–O bond opened.", "bonds_to_the_surface": {"adsorbate N (which had bonds to 3 H) to surface Ti (which had bonds to 5 O)": {"ang": [2.12], "bond_index_ICOBI": [0.51]}}, "hydrogen_bonds_ang": [{"adsorbate N–H···O": 1.55}], "height_of_its_lowest_N_over_the_outermost_O_ang": 1.21, "its_most_changed_bonds_free_and_adsorbed_ang": {"N–H": [[1.013, 1.063], [1.013, 1.015], [1.013, 1.015]]}, "angles_free_and_adsorbed_deg": {"at its bonded N": [[106.4, 106.5, 106.5], [107.2, 108.0, 108.0]]}, "largest_move_in_the_slab_but_for_H_ang": {"O": 1.48}, "shortest_distance_to_its_periodic_images_ang": 9.69}, "parts_of_the_energy_eV": {"straining_the_slab": 0.58, "straining_the_adsorbate": 0.06, "joining_the_two_in_those_shapes": -2.39}, "rVV10's_term_within_the_whole_eV": -0.08, "bader_charges_e": {"net_on_the_adsorbate's_atoms": 0.13, "at_its_closest_bonds_before_and_after": {"adsorbate N (which had bonds to 3 H)": [-1.05, -1.21], "surface Ti (which had bonds to 5 O)": [2.29, 2.28]}}, "dipole_of_the_free_adsorbate_debye": 1.5, "shift_of_the_vacuum_level_on_adsorption_eV": -0.14, "vibrations": {"about": "Harmonic and unscaled. The slab is fixed but for atoms bonded to the adsorbate (unless 6.5 or more times as heavy as their partner), so some modes are partly the slab's. The zero-point change is with all of it fixed. The adsorbed list has only modes with over 12% of their kinetic energy on the adsorbate. Modes against the surface are rough, and those under 100 cm⁻¹ aren't listed.", "free_per_cm": [3594, 3594, 3467, 1668, 1667, 1039], "adsorbed_per_cm": [3565, 3487, 2631, 1641, 1611, 1326, 751, 649, 490, 283, 258, 219, 109], "change_of_zero_point_energy_on_adsorption_eV": 0.1}, "structure": {"about": "In Å, from the slab's nearest atom, with z along the outward normal.", "cell_ang": [[11.325, 0.0, 0.0], [0.0, 11.325, 0.0], [0.0, 0.0, 25.0]], "adsorbate": ["N 0.00 -2.58 0.42", "H 0.00 -1.52 0.31", "H -0.81 -2.84 0.97", "H 0.82 -2.84 0.97"], "nearest_atoms_of_the_slab": ["O 0.00 0.00 0.00", "Ti 0.00 -3.57 -1.45", "O 0.00 -5.19 -0.81", "O 1.81 -3.08 -1.80", "O -1.81 -3.08 -1.80", "Ti 0.00 1.03 -1.30", "O 1.90 0.83 -1.85", "O -1.90 0.83 -1.85", "Ti 3.76 -3.24 -1.48", "Ti -3.76 -3.24 -1.48", "O 3.73 -1.17 -0.94", "O -3.73 -1.17 -0.94"]}}, "orbital_levels_from_the_vacuum_eV": {"about": "A thin slab's edges differ from a thick crystal's, and may be those of either face. An empty level within 1.2 eV of the vacuum is left out.", "r²SCAN+rVV10": {"clean_slab_over_the_whole_zone": {"highest_filled": -6.82, "lowest_empty": -4.43}, "free_adsorbate": {"highest_filled": -6.49}, "clean_slab_on_the_mesh": {"highest_filled": -6.86, "lowest_empty": -4.22}, "with_the_adsorbate_on_the_mesh": {"highest_filled": -6.73, "lowest_empty": -4.08, "shares_of_those_on_the_adsorbate": [0.0, 0.0]}}, "HSE06": {"clean_slab_over_the_whole_zone": {"highest_filled": -7.5, "lowest_empty": -3.97}, "free_adsorbate": {"highest_filled": -7.36}, "clean_slab_on_the_mesh": {"highest_filled": -7.55, "lowest_empty": -3.75}, "with_the_adsorbate_on_the_mesh": {"highest_filled": -7.44, "lowest_empty": -3.63, "shares_of_those_on_the_adsorbate": [0.0, 0.0]}}}, "runs_below": "They are those on the slab with its adsorbate, and any that ran out of memory. The references' had like inputs, and are left out with their warnings. The first steps were stopped after six on purpose, which the DFT code can call a failure.", "run_times": ["search for poses with the learned potential PET-MAD-S 1.6.0 and D3 (112 atoms): 1,285 s on 16 vCPUs (AMD EPYC).", "r²SCAN+rVV10 first steps from several poses in the DFT code, 2 runs (112 atoms): 733 to 807 s each on 8 vCPUs (AMD EPYC).", "r²SCAN+rVV10 relaxation, 2 runs (112 atoms): 250 to 389 s each on 8 vCPUs (AMD EPYC).", "r²SCAN+rVV10 forces at displaced structures, for vibrations, in the DFT code (112 atoms): 1,997 s on 8 vCPUs (AMD EPYC).", "r²SCAN+rVV10 single point (112 atoms): 413 s on 16 vCPUs (AMD EPYC).", "rev-vdW-DF2 and RPBE single points (112 atoms): 134 s on 8 vCPUs (AMD EPYC).", "HSE06 single point (112 atoms): 32 s on one H200.", "ωB97M-V single point (112 atoms): 62 s on one H200."]}